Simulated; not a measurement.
{"formula": "Nb2VB4", "space_group": "Immm", "property": "relaxed structure and formation energy", "method": {"name": "r²SCAN", "program": "dft", "known_error": "On alloys and other crystals with few anions or none in our tests, it missed measured formation enthalpies by 0.05 eV per atom and volumes by 1.5% on average. Its competing phases and elements may have used any of our builds. Put on one zero, their energies agreed within 0.13 meV per atom in nine of ten, but about one magnetic run in fifty ended in another state."}, "notes": ["A learned potential took the relaxation's first steps, and DFT finished it. No distortion of lower symmetry was looked for, except any that an order of spins or orbitals brings, so the crystal may be unstable against one.", "The hull is built from a list of measured and predicted phases of these elements, in the same method. Most of those were relaxed by a learned potential and then loosely by DFT, which in a few left the potential's cell as it was.", "In our tests the cohesive energies of 22 transition metals missed by 0.4 eV per atom on average, and a compound carries its elements' errors in proportion.", "The states at the Fermi level are averaged over about 0.1 eV.", "A label such as B1 counts that element's sites, in the structure's order.", "The formation energy is relative to bcc Nb, bcc V and α-rhombohedral B.", "Our list of phases has no other structure of this formula, so none was compared."], "values": {"formation_energy_eV_per_atom": -0.779, "energy_above_hull_meV_per_atom": 73, "cohesive_energy_eV_per_atom": 6.82, "band_gap_eV": 0.0, "states_at_fermi_level_per_eV_per_atom": 0.37, "unenhanced_sommerfeld_coefficient_mJ_per_K2_per_mol_of_atoms": 0.87, "density_g_per_cm3": 6.71, "volume_Å3_per_atom": 9.9, "magnetic_order": "none", "dimensions_of_bonding": 3, "is_polar": false, "nearest_neighbours_Å": {"B–B": 1.71, "Nb–B": 2.34, "V–B": 2.39}, "neighbours": {"Nb": "7 B (2 at 2.34, 4 at 2.36 and 1 at 2.62 Å), 8 Nb (4 at 2.90, 2 at 3.09 and 2 at 3.23 Å) and 2 V at 2.98 Å", "V": "12 B (8 at 2.39 and 4 at 2.40 Å), 4 Nb at 2.98 Å and 4 V (2 at 3.09 and 2 at 3.23 Å)", "B1": "2 B at 1.80 Å (119° apart), 5 Nb (4 at 2.36 and 1 at 2.62 Å) and 2 V at 2.40 Å", "B2": "3 B (1 at 1.71 and 2 at 1.80 Å), 2 Nb at 2.34 Å and 4 V at 2.39 Å"}, "lowest_mixture_of_other_formulas": [{"formula": "Nb3B4", "space_group": "Immm", "share_of_atoms": 0.667, "formation_energy_eV_per_atom": -0.837, "structure_is_from": "the Materials Project"}, {"formula": "V3B4", "space_group": "P-4m2", "share_of_atoms": 0.333, "formation_energy_eV_per_atom": -0.882, "structure_is_from": "our own calculations"}], "energy_above_that_mixture_meV_per_atom": 73}, "structure": {"cell": {"a": 3.091, "b": 3.229, "c": 13.889}, "sites": [["Nb", "4i", 0, 0, 0.1834], ["V", "2b", 0, 0.5, 0.5], ["B", "4i", 0, 0, 0.3723], ["B", "4j", 0.5, 0, 0.4385]], "relaxed_in": "r²SCAN", "before_relaxation": {"source": "a calculated one from the Open Quantum Materials Database", "space_group": "Immm", "cell": {"a": 3.098, "b": 3.236, "c": 13.946}, "sites": [["Nb", "4i", 0, 0, 0.1833], ["V", "2b", 0, 0.5, 0.5], ["B", "4i", 0, 0, 0.3729], ["B", "4j", 0.5, 0, 0.4386]]}}, "notes_on_the_results": {"notes": ["No lower state came from starting with parallel or opposed spins. The first, coarse run had moments, which died in the relaxation."]}, "run_times": {"relaxation_and_ground_state": ["The learned potential PET-OMat, first guess at the structure, which DFT may not use (7 atoms): 7 s on 4 vCPUs (AMD EPYC).", "r²SCAN single point, 8 runs: from 6 s (7 atoms, 576 k-points, light settings) to 23 s (14 atoms, 256 k-points, spin-polarised, light settings) on 4 vCPUs (AMD EPYC), summing to 93 s.", "r²SCAN single point, 3 runs (14 atoms, spin-polarised, light settings): from 10 s (288 k-points) to 15 s (256 k-points) on 16 vCPUs, summing to 35 s.", "r²SCAN relaxation, 3 runs (7 atoms): from 8 s (1,280 k-points, 5 steps) to 14 s (576 k-points, spin-polarised, 6 steps) on 16 vCPUs (AMD EPYC), summing to 33 s.", "r²SCAN single point with band energies (7 atoms, 675 k-points, bands at 512 k-points): 7 s on 16 vCPUs (AMD EPYC).", "Together these used 27 vCPU-minutes."]}}